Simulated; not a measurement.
{"formula": "Sc5HfSb6", "space_group": "C2/m", "property": "electric field gradients and quadrupole couplings", "method": {"name": "r²SCAN+rVV10", "program": "dft", "known_error": "In our tests on 74 crystals, 83 quadrupole couplings of various elements lay typically 10% from the measured ones, and within 25% four times in five, though small ones can be far off."}, "notes": ["The gradients are for atoms at rest. Vzz is the tensor's principal value of largest size. A coupling is the size of eQVzz/h, for the isotope's tabulated quadrupole moment Q (Stone, IAEA, INDC(NDS)-0833, 2021). A site's number counts its element's sites in the structure's order.", "Spin–orbit coupling is left out, which can move the gradients at and beside Hf and Sb. In our tests it moved some heavy elements' by next to nothing, and Bi's in Bi₂Se₃ by over half."], "caution": "Some of these results are doubtful; see the notes after them.", "structure": {"cell": {"a": 7.156, "b": 12.382, "c": 7.15, "beta": 109.51}, "sites": [["Sc", "2a", 0, 0, 0], ["Sc", "4g", 0, 0.3323, 0], ["Sc", "4h", 0, 0.1662, 0.5], ["Hf", "2d", 0, 0.5, 0.5], ["Sb", "4i", 0.2521, 0, 0.7497], ["Sb", "8j", 0.2486, 0.3342, 0.7487]], "relaxed_in": "r²SCAN+rVV10", "starting_structure": "a calculated one from the Alexandria database"}, "values": {"sites": {"Sc1": {"Vzz_1e21_V_per_m2": -0.54, "asymmetry": 0.98, "isotope": "45Sc", "quadrupole_coupling_size_MHz": 2.85, "highest_NQR_line_MHz": 0.547}, "Sc2": {"Vzz_1e21_V_per_m2": -0.29, "asymmetry": 0.15, "isotope": "45Sc", "quadrupole_coupling_size_MHz": 1.52, "highest_NQR_line_MHz": 0.325}, "Sc3": {"Vzz_1e21_V_per_m2": -0.25, "asymmetry": 0.08, "isotope": "45Sc", "quadrupole_coupling_size_MHz": 1.34, "highest_NQR_line_MHz": 0.287}, "Hf": {"Vzz_1e21_V_per_m2": 0.37, "asymmetry": 0.43, "isotope": "177Hf", "quadrupole_coupling_size_MHz": 30.0, "highest_NQR_line_MHz": 6.31}, "Sb1": {"Vzz_1e21_V_per_m2": -0.52, "asymmetry": 0.88, "Vzz_axis": "at 89° to its shortest bond (to Hf)", "isotope": "121Sb", "quadrupole_coupling_size_MHz": 6.81, "highest_NQR_line_MHz": 1.84}, "Sb2": {"Vzz_1e21_V_per_m2": -0.29, "asymmetry": 0.71, "Vzz_axis": "at 64° to its shortest bond (to Hf)", "isotope": "121Sb", "quadrupole_coupling_size_MHz": 3.76, "highest_NQR_line_MHz": 1.04}}}, "ground_state": {"method": "r²SCAN+rVV10", "program": "dft", "energy_above_hull_meV_per_atom": 11, "magnetic_order": "none"}, "notes_on_the_results": {"notes": ["At Sb2, a coarser mesh of k-points changes the gradient by 7%.", "By Löwdin's projections, Sb1's p orbital along the axis of Vzz holds 1.35 electrons, and the two across it 1.34 each on average; Sb2's p orbital along the axis of Vzz holds 1.35 electrons, and the two across it 1.34 each on average. These counts move charge from anions to cations, so they compare only between sites with like neighbours, and to about 0.03 electron. In our tests an imbalance of under 0.2 electron followed the gradient poorly.", "At Sc1, Sc2, Sc3 and Hf, a coarser mesh of k-points may change the gradient by up to a quarter, or by 0.04 × 10²¹ V/m² where it is small.", "Where the asymmetry is near 1, Vzz's sign and axis say little."]}, "run_times": {"this_property": ["r²SCAN+rVV10 single point with electric field gradients, 2 runs (12 atoms): 22 s (288 k-points) and 43 s (9×9×9 k-mesh) on 16 vCPUs (AMD EPYC).", "r²SCAN+rVV10 single point (12 atoms, 288 k-points): 28 s on 16 vCPUs (AMD EPYC).", "Together these used 25 vCPU-minutes."]}}